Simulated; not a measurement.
{"layers_of": "N(CH3)2", "formula": "C2H6N", "series": "Only the coverage changes.", "face": "C54-TiSi₂(111)", "about": "Part of a network of reactions for the thermal atomic layer deposition of TiSi2 on itself. The slab was cut from the crystal at rev-vdW-DF2's lattice (a = 4.805, b = 8.267, c = 8.541 Å), and is 6.9 Å thick, with its lowest 42% of atoms held and Si outermost. In rev-vdW-DF2 it had the lowest surface energy of 26 endings of 9 low-index faces that aren't polar, each in its smallest cell, at chemical potentials midway between those of the film's equilibria with its two neighbouring solids. In rev-vdW-DF2's tests of this slab with Cl, CO and an adatom, a finer k-mesh than the energies' moved an energy of adsorption by up to 0.01 eV (1.1%), a wider cell (where the site was the same) by 0.006 eV (0.5%), and more held layers by 0.04 eV (3.5%), where the percentages are of those energies' mean size. The film is taken to be this form of the crystal, though it may grow in another, or be amorphous.", "method": "Plane-wave PAW DFT in our DFT code. rev-vdW-DF2 made the structures and vibrations, from starts that learned potentials proposed, and r²SCAN+rVV10, optB88-vdW and RPBE are single points on those structures. optB88-vdW is close kin to rev-vdW-DF2, so their agreement shows little. RPBE has no dispersion, so it binds large fragments too weakly, to the slab and to each other. A star marks what is adsorbed. Energies are electronic, with no zero-point energy unless they say so. PET-MAD ran with D3 dispersion. The slab is Ti24Si48, with its lowest 30 atoms held, in a cell of 1.36 nm² by 25 Å, with a dipole correction. Its k-mesh is 2×2 shifted for structures and 3×3 for energies, which are extrapolated from a Gaussian smearing of 0.2 eV. Each energy had a search for lower electronic states. rev-vdW-DF2's also tested for a magnet, and the other methods have spin only where it found one. Each layer is the lowest that was found with every copy whole and touching the slab, and with no atom of the slab over about 1.8 Å from its site. It has to repeat with the cell, so an order that doesn't fit is missed. Copies may not come within bonding distance, of about 1.25 single bonds, except by metal, Si or B atoms, or as bare P. Nothing here tests a layer against breaking up, or against a compound of the film.", "known_errors": ["Against 9 binding energies of H, O and small molecules on Ru, Rh and Ir, derived from measurements, the mean absolute error was 0.33 eV (29% of the mean size) in rev-vdW-DF2, 0.49 (43%) in r²SCAN+rVV10, 0.33 (29%) in optB88-vdW and 0.29 (25%) in RPBE. In rev-vdW-DF2, all of them were too strong. RPBE's error is mostly that of NH₃ and two alkanes, which it binds too weakly or not at all. In rev-vdW-DF2, 7 differences between them of over 0.2 eV (0.61 on average) were 25% off, and 100% had the right sign. So rev-vdW-DF2 missed our pass mark (0.2 eV and 25%, with differences under 50% off and 85% right in sign). Trends between faces are barely tested. No measured case had a halogen, a precursor or a large ligand, or was on Mo or a compound.", "Against the 7 densest layers seen in vacuum on Ru and Rh, the mean absolute error was 0.10 of a layer (17% of the mean size) in rev-vdW-DF2, 0.14 (23%) in r²SCAN+rVV10, 0.10 (17%) in optB88-vdW and 0.08 (14%) in RPBE. Ours end where one more molecule binds by under 30 kT, partly at assumed temperatures, and Cl's and Br's were 56% and 31% too dense in rev-vdW-DF2, though slow sticking may limit the measured ones. Against 2 measured falls of binding with coverage on Ru, the mean absolute error was 0.18 eV (41% of the mean size) in rev-vdW-DF2, 0.15 (34%) in r²SCAN+rVV10, 0.18 (40%) in optB88-vdW and 0.07 (16%) in RPBE. So rev-vdW-DF2 met our pass mark (20% in the layers, and 0.2 eV and 50% in the falls). No measured case was of a large ligand, or on Mo or a compound.", "For 42 random fragments and faces, a search twice as long from another seed differed by 0.010 eV a copy on average over 216 counts (4% of their mean change with coverage), and 0.24 at worst, where no atom of the slab had moved by over 0.8 Å. Where one had, it was 0.037 eV a copy on average over 69 counts (11% of their mean change with coverage), and 0.23 at worst.", "In 54 random cases with no spin in the narrower cells, VASP's r²SCAN+rVV10 gave the changes in a copy's mean energy with coverage within 0.011 eV of this program's on average (2.4% of their mean size), and 0.05 eV at worst."], "search": "At each count the learned potential PET-MAD began 48 to 96 relaxations, of ordered and random arrangements and of changes to the lowest. Another learned potential also ranked the lowest, with short anneals. DFT relaxed up to 4 of each count, and a lower one may exist.", "reaction": "2 CH4(g) + NH3(g) → N(CH3)2* + 2.5 H2(g)", "how_to_read": "A further copy's energy is the mean for those added since the row before. Structures have z from the clean slab's highest atom, and leave out H. Distances between copies leave out H.", "clean_face_in_rev-vdW-DF2": {"sides_Å": [[11.89, 0.0], [-3.26, 11.46]], "repeats_of_its_smallest_cell": 6, "work_function_eV": 4.68, "highest_atoms_Å": "Si 5.89 2.70 -2.36; Si -0.05 2.70 -2.36; Si 8.77 6.52 -2.36; Si 2.82 6.52 -2.36; Si 5.70 10.34 -2.36; Si -0.24 10.34 -2.36; Ti 1.99 1.18 -1.77; Ti 7.94 1.18 -1.77; Ti 4.87 5.00 -1.77; Ti -1.08 5.00 -1.77; Ti 1.80 8.82 -1.77; Ti 7.74 8.82 -1.77; Ti 4.92 0.45 -1.00; Ti 10.87 0.45 -1.00; Ti 7.80 4.27 -1.00; Ti 1.86 4.27 -1.00; Ti 4.73 8.09 -1.00; Ti -1.21 8.09 -1.00; Si 3.81 2.75 -0.64; Si 9.75 2.75 -0.64; Si 6.68 6.57 -0.64; Si 0.74 6.57 -0.64; Si 3.61 10.39 -0.64; Si -2.33 10.39 -0.64; Si 6.14 2.61 0.00; Si 0.20 2.61 0.00; Si 9.02 6.43 0.00; Si 3.07 6.43 0.00; Si 5.95 10.25 0.00; Si 0.01 10.25 0.00"}, "layers": [{"copies": 1, "per_nm²": 0.7, "each_further_copy_eV": {"rev-vdW-DF2": 0.96, "r²SCAN+rVV10": 1.14, "optB88-vdW": 0.92, "RPBE": 2.11, "range": "1.19 eV, 93% of their mean size (0.22 eV without RPBE)", "signs": "agree"}, "in_rev-vdW-DF2": {"copies_by_their_bonds": {"N to 1 Si and 1 Ti": 1}, "bonds_to_the_slab_Å": {"N–Si": "1.81", "N–Ti": "2.38"}, "mean_bader_charge_e": -0.75, "work_function_eV": 4.23, "largest_move_of_a_slab_atom_Å": 0.26, "structure_Å": "C 0.22 4.41 1.98; N 1.08 3.50 1.20; C 2.08 2.89 2.11"}}, {"copies": 3, "per_nm²": 2.2, "each_further_copy_eV": {"rev-vdW-DF2": 0.92, "r²SCAN+rVV10": 1.1, "optB88-vdW": 0.86, "RPBE": 2.12, "range": "1.26 eV, 101% of their mean size (0.24 eV without RPBE)", "signs": "agree"}, "mean_of_all_copies_eV": {"rev-vdW-DF2": 0.93, "r²SCAN+rVV10": 1.12, "optB88-vdW": 0.88, "RPBE": 2.12}, "in_rev-vdW-DF2": {"copies_by_their_bonds": {"N to 1 Si and 1 Ti": 3}, "bonds_to_the_slab_Å": {"N–Si": "1.81", "N–Ti": "2.37"}, "to_the_nearest_other_copy_Å": "4.77 to 4.78", "mean_bader_charge_e": -0.77, "work_function_eV": 3.5, "largest_move_of_a_slab_atom_Å": 0.27, "structure_Å": "C 0.05 12.04 1.98; N 0.91 11.12 1.21; C 1.90 10.50 2.12; C 6.19 4.39 1.99; N 7.04 3.47 1.21; C 8.03 2.85 2.12; C -2.82 8.22 1.98; N -1.97 7.29 1.21; C -0.97 6.68 2.12"}}, {"copies": 4, "per_nm²": 2.9, "each_further_copy_eV": {"rev-vdW-DF2": 1.2, "r²SCAN+rVV10": 1.45, "optB88-vdW": 1.05, "RPBE": 2.18, "range": "1.13 eV, 77% of their mean size (0.40 eV without RPBE)", "signs": "agree"}, "mean_of_all_copies_eV": {"rev-vdW-DF2": 1.0, "r²SCAN+rVV10": 1.2, "optB88-vdW": 0.92, "RPBE": 2.13}, "in_rev-vdW-DF2": {"copies_by_their_bonds": {"N to 1 Si and 1 Ti": 3, "N to 1 Si": 1}, "bonds_to_the_slab_Å": {"N–Si": "1.75 to 1.81", "N–Ti": "2.37 to 2.38"}, "to_the_nearest_other_copy_Å": "3.54 to 4.05", "mean_bader_charge_e": -0.77, "work_function_eV": 3.4, "largest_move_of_a_slab_atom_Å": 0.3, "structure_Å": "C 0.12 12.02 2.02; N 0.94 11.09 1.22; C 1.93 10.43 2.10; C 6.25 4.39 2.01; N 7.08 3.46 1.21; C 8.07 2.82 2.10; C -2.79 8.22 2.00; N -1.96 7.29 1.22; C -0.98 6.65 2.11; C -0.38 1.42 2.78; N 0.36 2.39 2.01; C 1.17 3.28 2.82"}}, {"copies": 5, "per_nm²": 3.7, "each_further_copy_eV": {"rev-vdW-DF2": 1.39, "r²SCAN+rVV10": 1.62, "optB88-vdW": 1.24, "RPBE": 2.53, "range": "1.29 eV, 76% of their mean size (0.38 eV without RPBE)", "signs": "agree"}, "mean_of_all_copies_eV": {"rev-vdW-DF2": 1.08, "r²SCAN+rVV10": 1.28, "optB88-vdW": 0.99, "RPBE": 2.21}, "in_rev-vdW-DF2": {"copies_by_their_bonds": {"N to 1 Si and 1 Ti": 3, "N to 1 Si": 2}, "bonds_to_the_slab_Å": {"N–Si": "1.76 to 1.81", "N–Ti": "2.37 to 2.38"}, "to_the_nearest_other_copy_Å": "3.35 to 3.57", "mean_bader_charge_e": -0.77, "work_function_eV": 3.29, "largest_move_of_a_slab_atom_Å": 0.35, "structure_Å": "C 7.90 10.35 2.08; N 6.92 11.05 1.22; C 6.13 11.98 2.04; C 8.35 6.16 2.96; N 9.34 6.51 1.97; C 10.44 7.27 2.53; C 7.19 2.87 2.92; N 6.31 2.16 2.02; C 5.47 1.19 2.69; C 0.37 4.37 2.03; N 1.17 3.43 1.22; C 2.14 2.74 2.10; C 3.10 8.23 1.98; N 3.95 7.30 1.21; C 4.92 6.67 2.13"}}, {"copies": 7, "per_nm²": 5.1, "each_further_copy_eV": {"rev-vdW-DF2": 1.94, "r²SCAN+rVV10": 2.13, "optB88-vdW": 1.77, "RPBE": 3.53, "range": "1.76 eV, 75% of their mean size (0.36 eV without RPBE)", "signs": "agree"}, "mean_of_all_copies_eV": {"rev-vdW-DF2": 1.32, "r²SCAN+rVV10": 1.53, "optB88-vdW": 1.21, "RPBE": 2.59}, "in_rev-vdW-DF2": {"copies_by_their_bonds": {"N to 1 Si": 4, "N to 1 Si and 1 Ti": 3}, "bonds_to_the_slab_Å": {"N–Si": "1.76 to 1.83", "N–Ti": "2.29 to 2.52"}, "to_the_nearest_other_copy_Å": "2.91 to 3.35", "mean_bader_charge_e": -0.76, "work_function_eV": 3.27, "largest_move_of_a_slab_atom_Å": 0.49, "structure_Å": "C 3.12 8.35 1.86; N 4.00 7.42 1.14; C 5.05 7.02 2.09; C 1.82 1.21 2.51; N 0.65 1.94 2.07; C -0.21 2.30 3.18; C 7.72 10.39 2.12; N 6.78 11.03 1.19; C 5.81 11.84 1.95; C 1.06 10.34 2.95; N 0.13 9.76 2.00; C -0.83 8.90 2.64; C 5.73 1.84 2.93; N 6.54 2.50 1.94; C 7.54 3.36 2.52; C 1.61 5.26 2.35; N 2.67 4.85 1.44; C 3.68 4.09 2.18; C 10.20 5.39 2.63; N 9.24 6.20 1.94; C 8.36 6.93 2.83"}}, {"copies": 8, "per_nm²": 5.9, "mean_of_all_copies_eV": {"rev-vdW-DF2": 1.56, "r²SCAN+rVV10": 1.77, "optB88-vdW": 1.43, "RPBE": 2.89}, "in_rev-vdW-DF2": {"copies_by_their_bonds": {"N to 1 Si": 5, "N to 1 Si and 1 Ti": 3}, "bonds_to_the_slab_Å": {"N–Si": "1.77 to 1.88", "N–Ti": "2.25 to 2.54"}, "to_the_nearest_other_copy_Å": "2.75 to 3.15", "mean_bader_charge_e": -0.76, "work_function_eV": 3.27, "largest_move_of_a_slab_atom_Å": 1.24, "structure_Å": "C 6.59 7.66 2.20; N 5.69 8.54 1.46; C 4.70 9.11 2.39; C -0.77 2.90 2.84; N 0.39 2.64 2.02; C 1.61 2.73 2.79; C 5.15 4.01 2.38; N 5.95 2.90 1.93; C 6.38 2.10 3.06; C 0.49 8.66 3.53; N -0.49 9.36 2.73; C -1.47 10.00 3.59; C 3.44 0.63 1.73; N 4.09 -0.45 0.96; C 5.28 -0.85 1.73; C 9.73 6.65 3.06; N 9.29 5.75 2.01; C 8.43 4.73 2.56; C 3.17 6.22 3.35; N 2.40 6.16 2.11; C 0.99 5.82 2.32; C 5.68 12.06 1.64; N 6.71 11.21 1.04; C 7.73 10.90 2.06"}}, {"copies": 9, "per_nm²": 6.6, "mean_of_all_copies_eV": {"rev-vdW-DF2": 1.78, "r²SCAN+rVV10": 1.98, "optB88-vdW": 1.66, "RPBE": 3.21}, "in_rev-vdW-DF2": {"copies_by_their_bonds": {"N to 1 Si": 6, "N to 1 Si and 1 Ti": 3}, "bonds_to_the_slab_Å": {"N–Si": "1.76 to 1.88", "N–Ti": "2.21 to 2.32"}, "to_the_nearest_other_copy_Å": "2.74 to 3.01", "mean_bader_charge_e": -0.77, "work_function_eV": 3.28, "largest_move_of_a_slab_atom_Å": 1.23, "structure_Å": "C -0.02 4.52 1.63; N 0.92 3.61 0.93; C 2.18 3.59 1.70; C 7.53 10.31 2.68; N 6.20 10.54 2.17; C 5.25 10.48 3.26; C 8.55 4.66 2.44; N 9.12 5.86 1.90; C 9.64 6.68 2.95; C 0.27 8.45 3.42; N -0.60 9.32 2.65; C -1.44 10.08 3.54; C 5.22 3.10 2.93; N 6.13 2.49 1.99; C 7.14 1.75 2.71; C 0.20 12.03 1.72; N 0.83 10.95 0.95; C 1.99 10.52 1.76; C 3.65 8.00 2.78; N 2.79 6.98 2.22; C 2.36 6.14 3.34; C 6.70 7.65 1.83; N 5.91 6.92 0.84; C 5.44 5.69 1.50; C 12.66 1.75 3.70; N 11.73 1.72 2.60; C 10.40 1.92 3.13"}}, {"copies": 10, "per_nm²": 7.3, "mean_of_all_copies_eV": {"rev-vdW-DF2": 1.98, "r²SCAN+rVV10": 2.2, "optB88-vdW": 1.85, "RPBE": 3.46}, "in_rev-vdW-DF2": {"copies_by_their_bonds": {"N to 1 Si": 6, "N to 1 Si and 1 Ti": 4}, "bonds_to_the_slab_Å": {"N–Si": "1.79 to 1.88", "N–Ti": "2.19 to 2.56"}, "to_the_nearest_other_copy_Å": "2.75 to 3.08", "mean_bader_charge_e": -0.78, "work_function_eV": 3.17, "largest_move_of_a_slab_atom_Å": 1.65, "structure_Å": "C 6.17 4.59 1.56; N 6.97 3.56 0.90; C 8.10 3.38 1.82; C -0.09 11.75 1.62; N 0.67 10.75 0.86; C 1.80 10.30 1.69; C 4.54 6.37 2.91; N 3.21 6.24 2.34; C 2.36 5.84 3.46; C 3.62 9.06 3.51; N 4.89 9.46 2.91; C 5.68 9.93 4.04; C -0.02 4.67 1.53; N 0.83 3.65 0.92; C 1.96 3.37 1.84; C 0.42 8.11 3.23; N -0.60 8.90 2.59; C -1.40 9.55 3.61; C 5.96 11.77 1.63; N 6.59 10.57 1.06; C 7.86 10.17 1.68; C 9.73 6.29 3.09; N 8.73 6.81 2.19; C 7.58 7.23 2.95; C 0.46 1.09 3.48; N -0.40 1.91 2.67; C -1.30 2.61 3.56; C 4.65 2.59 3.42; N 5.64 1.88 2.64; C 6.43 1.07 3.54"}}, {"copies": 11, "per_nm²": 8.1, "mean_of_all_copies_eV": {"rev-vdW-DF2": 2.35, "r²SCAN+rVV10": 2.56, "optB88-vdW": 2.23, "RPBE": 3.92}, "in_rev-vdW-DF2": {"copies_by_their_bonds": {"N to 1 Si": 6, "N to 1 Si and 1 Ti": 3, "C to 1 Ti; H to 1 Ti; N to 1 Si and 1 Ti": 1, "H to 1 Ti; N to 1 Si and 1 Ti": 1}, "bonds_to_the_slab_Å": {"C–Ti": "2.52", "H–Ti": "2.01 to 2.02", "N–Si": "1.78 to 1.87", "N–Ti": "2.19 to 2.42"}, "to_the_nearest_other_copy_Å": "2.65 to 2.97", "mean_bader_charge_e": -0.79, "work_function_eV": 3.04, "largest_move_of_a_slab_atom_Å": 1.51, "structure_Å": "C 8.88 8.01 1.35; N 9.62 6.92 0.72; C 10.96 6.57 1.17; C 1.45 5.41 2.22; N 2.36 4.84 1.21; C 2.78 3.54 1.74; C 3.30 0.65 1.60; N 4.08 -0.41 0.94; C 5.24 -0.59 1.83; C -1.25 3.19 2.81; N -0.08 2.62 2.20; C 0.71 2.07 3.28; C 11.29 -0.42 1.88; N 10.15 -0.35 0.95; C 9.27 0.68 1.51; C 2.20 7.93 0.65; N 3.50 7.51 1.11; C 3.54 7.88 2.54; C 6.76 8.98 3.83; N 5.80 9.58 2.92; C 4.81 10.21 3.76; C 0.30 8.62 3.64; N -0.56 9.41 2.76; C -1.40 10.21 3.64; C 8.06 4.65 3.72; N 8.77 5.56 2.85; C 9.52 6.44 3.75; C 6.00 6.16 2.37; N 4.73 5.51 2.44; C 4.34 5.27 3.82; C 7.28 2.00 2.85; N 6.02 2.55 2.39; C 5.11 2.27 3.50"}}, {"copies": 12, "per_nm²": 8.8, "mean_of_all_copies_eV": {"rev-vdW-DF2": 2.9, "r²SCAN+rVV10": 3.15, "optB88-vdW": 2.79, "RPBE": 4.5}, "in_rev-vdW-DF2": {"copies_by_their_bonds": {"N to 1 Si": 6, "N to 1 Si and 1 Ti": 3, "C to 1 Ti; H to 1 Ti; N to 1 Si and 1 Ti": 3}, "bonds_to_the_slab_Å": {"C–Ti": "2.50 to 2.56", "H–Ti": "1.97 to 2.05", "N–Si": "1.79 to 1.93", "N–Ti": "2.17 to 2.27"}, "to_the_nearest_other_copy_Å": "2.64 to 2.82", "mean_bader_charge_e": -0.79, "work_function_eV": 3.05, "largest_move_of_a_slab_atom_Å": 1.38, "structure_Å": "C 11.68 -0.09 2.11; N 11.01 0.81 1.19; C 9.75 1.24 1.83; C 5.57 7.49 2.18; N 4.90 8.38 1.25; C 3.67 8.87 1.90; C 4.18 2.12 3.86; N 5.33 2.04 2.95; C 6.42 2.12 3.93; C 1.75 7.28 3.50; N 2.78 6.49 2.88; C 3.59 5.97 3.96; C -1.27 3.66 3.36; N -0.24 2.82 2.81; C 0.55 2.32 3.92; C 7.41 5.12 3.78; N 8.28 5.86 2.87; C 9.05 6.68 3.81; C 8.60 8.40 1.42; N 9.36 7.31 0.85; C 10.62 6.92 1.46; C 2.87 0.72 1.50; N 3.62 -0.30 0.81; C 4.87 -0.70 1.41; C -1.78 9.75 3.82; N -0.63 9.62 2.92; C 0.46 9.99 3.84; C 5.69 4.60 1.43; N 6.42 3.52 0.81; C 7.67 3.05 1.37; C 2.62 3.71 2.10; N 2.01 4.63 1.17; C 0.77 5.12 1.78; C 6.50 9.83 3.97; N 5.67 10.31 2.88; C 4.66 11.12 3.47"}}], "denser_layers": "The search stopped once further copies bound over 3.5 eV more weakly than a lone one on PET-MAD. ", "whether_the_methods_agree_on_further_copies": {"margin_eV": 0.05, "on_each_member's_sign": {"agree": 5, "disagree": 0}, "on_each_pair's_order": {"agree": 9, "disagree": 0, "too_close_to_tell": 1}}, "doubts": ["Some of these results are doubtful; see the notes after them."], "notes_on_the_results": {"doubts": ["With 8, 9, 10, 11, 12 in the cell, atoms of the slab move by up to 1.6 Å, which the listed structures don't show. So those energies include a lifting of atoms or a rebuilding of the face, which wasn't searched for itself. They can lie several eV a cell above the lowest, so no further copy's energy is listed between such a row and the next."]}, "run_times": ["a search for a fragment's layers with the learned potential PET-MAD (180 atoms): 5,243 s on 16 vCPUs (AMD EPYC).", "anneals by molecular dynamics, and relaxations with a learned potential, and not DFT, 10 runs (81 to 180 atoms): 111 to 146 s each on one shared H100.", "relaxations with a learned potential, and not DFT, 10 runs (81 to 180 atoms): 2 to 5 s each on one shared H100.", "rev-vdW-DF2 relaxation of a slab in our DFT code, 39 runs (72 to 180 atoms): 25 to 460 s each on 16 vCPUs (AMD EPYC).", "rev-vdW-DF2 single point on a slab in our DFT code, with a search for lower electronic states, 12 runs (72 to 180 atoms): 14 to 442 s each on 16 vCPUs (AMD EPYC).", "r²SCAN+rVV10 single point on a slab in our DFT code, with a search for lower electronic states, 11 runs (72 to 180 atoms): 85 to 207 s each on 16 vCPUs (AMD EPYC).", "optB88-vdW single point on a slab in our DFT code, with a search for lower electronic states, 11 runs (72 to 180 atoms): 27 to 71 s each on 16 vCPUs (AMD EPYC).", "RPBE single point on a slab in our DFT code, with a search for lower electronic states, 11 runs (72 to 180 atoms): 19 to 58 s each on 16 vCPUs (AMD EPYC)."]}